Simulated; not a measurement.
{"formula": "KLi2AsSe4", "space_group": "I-42m", "property": "spin–orbit splittings at the band edges", "method": {"name": "r²SCAN with spin–orbit coupling", "program": "dft", "known_error": "In our tests on 11 semiconductors with no atom heavier than tellurium, r²SCAN's split-off energies were typically 5% under the measured ones (in Carrier and Wei, arXiv:cond-mat/0403409), while its gaps are usually too narrow, and its spin splittings have had only one test against measurement (Sakano et al., arXiv:1205.3005)."}, "notes": ["The bands, and so the gap, were made self-consistent with spin–orbit coupling, with no atom moved.", "Coordinates of k are in the reciprocal axes of the conventional cell.", "The remaining notes are on the crystal's structure and ground state.", "The gap in r²SCAN+rVV10 is typically 20 to 30% too narrow, by our tests."], "values": {"r²SCAN_gap_without_the_coupling_eV": 1.19, "r²SCAN_gap_with_the_coupling_eV": 1.15, "valence_top_at": "near k = (0.02, 0.02, 1)", "conduction_bottom_at": "zone-boundary point k = (0, 0, 1)", "valence_split_off_energy_eV": 0.21, "valence_spin_splitting_meV": 13, "valence_spin_splitting_coefficient_α_eV_Å": 0.25, "conduction_spin_splitting_meV": 0, "conduction_spin_splitting_coefficient_α_eV_Å": "under 0.05"}, "structure": {"cell": {"a": 6.912, "c": 8.443}, "sites": [["K", "2a", 0, 0, 0], ["Li", "4d", 0, 0.5, 0.25], ["As", "2b", 0, 0, 0.5], ["Se", "8i", 0.1954, 0.1954, 0.343]], "relaxed_in": "r²SCAN+rVV10", "starting_structure": "a calculated one from the Alexandria database"}, "ground_state": {"method": "r²SCAN+rVV10", "program": "dft", "energy_above_hull_meV_per_atom": 0, "magnetic_order": "none"}, "notes_on_the_results": {"notes": ["Without the coupling, the valence edge at the zone-boundary point k = (0, 0, 1) has three levels within 94 meV. With it, the second pair of levels there lies 82 meV lower than the first, and the third 264 meV lower. That fits one threefold level which the crystal field has split, with a split-off energy of 211 meV, though the levels' orbitals weren't examined.", "Without the coupling, the conduction edge isn't a threefold level that lies clear of the other bands, so it gets no split-off energy.", "Spins at the valence edge: the band's two branches lie 13 meV apart. The edge lies 0.027 Å⁻¹ from the zone-boundary point k = (0, 0, 1), where time reversal makes them meet, and 3.9 meV higher than the band there. Near that point they part by 2αk, with a linear coefficient α of 0.25 eV Å across [0 0 1] and next to nothing along it. The spins turn the opposite way to k as k goes round the point, in Dresselhaus's pattern. Their component along any one axis makes up at most 50% of their squared length, with each direction of k weighted by its splitting squared. Rashba's pattern makes up 0% of the spins' squared length, with the same weights.", "Spins at the conduction edge: the band's two branches lie within 1 meV of each other. Near the zone-boundary point k = (0, 0, 1) they have no splitting that is linear in k, or one with a coefficient under 0.05 eV Å. The fit gives about 0.009, which is too small to be resolved here."]}, "run_times": {"this_property": ["r²SCAN single point, 2 runs (8 atoms): 10 s (75 k-points) and 16 s (192 k-points) on 4 vCPUs (Intel Xeon).", "r²SCAN single point with band energies, 2 runs (8 atoms, 75 k-points): 10 s (bands at 10 k-points) and 20 s (bands at 59 k-points) on 4 vCPUs (Intel Xeon).", "r²SCAN+SOC single point with band energies (8 atoms, 75 k-points, with a search for the band edges over many further k-points): 29 s on 16 vCPUs (Intel Xeon).", "Together these used 11 vCPU-minutes."]}}